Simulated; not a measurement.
{"formula": "CoClF2", "space_group": "P-1", "property": "magnetic ground state among collinear orders", "method": {"name": "r²SCAN+U+rVV10 (U = 2.3 eV on Co)", "program": "dft", "known_error": "On oxides and halides with a U in our tests, it told rightly whether a magnet has a net moment or is an antiferromagnet in 158 of 184, missed measured ordered moments by 0.3 μB on average, and gave an order to 10 of 11 that really have none. Its competing phases and elements may have used any of our builds. Put on one zero, their energies agreed within 0.13 meV per atom in nine of ten, but about one magnetic run in fifty ended in another state."}, "notes": ["The moments are spins alone, and a site's is that within a sphere whose radius is about 0.4 of its atom's shortest bond.", "In our tests on five chlorides and bromides, the gap in r²SCAN with a U was up to 1.5 eV too narrow. We have tested no fluoride, whose gap may be several eV too narrow."], "caution": "Some of these results are doubtful; see the notes after them.", "structure": {"cell": {"a": 3.264, "b": 5.391, "c": 7.469, "alpha": 83.72, "beta": 83.65, "gamma": 90.05}, "sites": [["Co", "2i", 0.2512, 0.249, 0.0039], ["Cl", "2i", 0.4106, 0.6715, 0.5222], ["F", "2i", 0.2168, 0.5708, 0.1219], ["F", "2i", 0.2802, 0.9381, 0.8726]], "relaxed_in": "r²SCAN+U+rVV10 (U = 2.3 eV on Co)", "starting_structure": "a calculated one from the Alexandria database"}, "values": {"magnetic_order": "antiferromagnetic", "kind_of_order_is_decided_in_this_method": false, "net_moment_μB_per_formula_unit": 0.0, "site_moments_μB": {"Co": [2.64, -2.64]}, "list_of_orders": [{"order": "the ground state's order (spins opposed in half of the Co–Co pairs at 3.15 Å, none at 5.38 Å and all at 7.49 Å)", "energy_meV_per_magnetic_atom": -0.2}, {"order": "spins opposed in half of the Co–Co pairs at 3.15 Å, none at 5.38 Å and half at 7.49 Å", "energy_meV_per_magnetic_atom": -0.2}, {"order": "spins opposed in half of the Co–Co pairs at 3.15 Å, none at 5.38 Å and none at 7.49 Å", "energy_meV_per_magnetic_atom": -0.2}, {"order": "spins opposed in none of the Co–Co pairs at 3.15 Å, none at 5.38 Å and all at 7.49 Å", "energy_meV_per_magnetic_atom": 0.0}, {"order": "parallel spins", "energy_meV_per_magnetic_atom": 0}, {"order": "spins opposed in all of the Co–Co pairs at 3.15 Å, none at 5.38 Å and all at 7.49 Å", "energy_meV_per_magnetic_atom": 2.4}]}, "ground_state": {"method": "r²SCAN+U+rVV10", "program": "dft", "energy_above_hull_meV_per_atom": 83}, "notes_on_the_results": {"notes": ["By their coarse meshes of k-points, the list's energies can be several meV off.", "The magnetic order is undecided, since the lowest states are too close to rank with confidence. One of them has a net moment of 3.0 μB per formula unit, and the values are for another. Spins are opposed in half of the Co–Co pairs at 3.15 Å and in all at 3.26 Å. The spins form (101) layers 1.6 Å apart, two up and two down.", "This is the lowest state found from 24 collinear starts. The list's distances and energies, per Co, are from rougher runs with fewer k-points, on the structure relaxed from parallel spins. With the two compared states relaxed and with the full k-points, this state lies 0.5 meV per Co below parallel spins. The list leaves out further states, from +0.1 up.", "The electrons with a U may settle in several states, and this is the lowest that a search found in this cell."]}}